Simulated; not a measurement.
{"formula": "Ca3Pd4In7", "space_group": "C2/m", "property": "Bader charges", "method": {"name": "r²SCAN, with Bader's analysis of the density", "program": "our DFT code", "known_error": "In our tests on over 100 crystals, our DFT code's and VASP's mean charges of an element differed by 0.01 e in the median, and by about 0.3 e at most, in perchlorates, where our DFT code's match a calculation with all the electrons."}, "notes": ["Sites are numbered by element in the order of the structure's list, and are given only where an element's atoms differ by 0.05 e or more.", "A Bader charge is not an oxidation state: in a salt it's usually smaller, and in an alloy it also counts how the atoms share the space.", "Our own script averages the atoms' charges, and gives any maximum of the density on a bond between two like atoms of a non-metal or metalloid to those atoms.", "Electrons between the atoms, as in an electride, count as an atom's unless the density has a maximum there."], "values": {"mean_charges_e": {"Ca": 1.41, "Pd": -1.08, "In": 0.01}, "charges_of_unlike_sites_e": {"Ca1": 1.46, "Ca2": 1.38, "Pd1": -1.03, "Pd2": -1.13, "In1": -0.21, "In2": 0.05, "In3": 0.07, "In4": 0.02}, "mean_basin_volumes_Å3": {"Ca": 14.7, "Pd": 25.6, "In": 24.0}}, "structure": {"cell": {"a": 16.575, "b": 4.508, "c": 9.999, "beta": 122.63}, "sites": [["Ca", "2a", 0, 0, 0], ["Ca", "4i", 0.3069, 0, 0.2997], ["Pd", "4i", 0.1177, 0, 0.8345], ["Pd", "4i", 0.3349, 0, 0.719], ["In", "2c", 0, 0, 0.5], ["In", "4i", 0.159, 0, 0.4265], ["In", "4i", 0.316, 0, 0.9709], ["In", "4i", 0.4971, 0, 0.7155]], "relaxed_in": "r²SCAN", "starting_structure": "a calculated one from the Alexandria database"}, "ground_state": {"method": "r²SCAN", "program": "our DFT code", "energy_above_hull_meV_per_atom": 44, "magnetic_order": "none"}, "run_times": {"this_property": ["Our DFT code, r²SCAN single point with Bader charges (14 atoms, 288 k-points): 22 s on 16 vCPUs (AMD EPYC)."]}}